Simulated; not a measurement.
{"formula": "Ti2CrIr2PdAl2", "space_group": "P-4m2", "property": "electric field gradients and quadrupole couplings", "method": {"name": "r²SCAN", "program": "our DFT code", "known_error": "These runs use our DFT code's usual PAW data, as the ground state did."}, "notes": ["The gradients are for atoms at rest. Vzz is the tensor's principal value of largest size. A coupling is the size of eQVzz/h, for the isotope's tabulated quadrupole moment Q (Stone, IAEA, INDC(NDS)-0833, 2021). A site's number counts its element's sites in the structure's order.", "Spin–orbit coupling is left out, which can move the gradients at and beside Ir. In our tests it moved some heavy elements' by next to nothing, and Bi's in Bi₂Se₃ by over half.", "The gradients are those of the magnetic state, whose order, uneven filling of the orbitals or slight distortion can give a site a gradient or an asymmetry that the structure's symmetry forbids. Where it makes a site's atoms differ, the largest is given. An NQR line leaves out the hyperfine field of that order, which would split it.", "The remaining notes are on the crystal's structure and ground state.", "r²SCAN puts the magnetic metals Cr, Fe and Co too low in energy beside many of their compounds, so one that has been made can seem unstable, most of all where that element is among its competing phases.", "r²SCAN can give a metal moments that are too large, or that the real one lacks, and can choose the wrong order."], "caution": "Some of these results are doubtful; see the notes after them.", "values": {"sites": {"Ti": {"Vzz_1e21_V_per_m2": -0.18, "asymmetry": 0.22, "isotope": "49Ti", "quadrupole_coupling_size_MHz": 1.09, "highest_NQR_line_MHz": 0.232}, "Cr": {"Vzz_1e21_V_per_m2": 0.81, "asymmetry": 0.0, "isotope": "53Cr", "quadrupole_coupling_size_MHz": 2.93, "highest_NQR_line_MHz": 1.46}, "Ir1": {"Vzz_1e21_V_per_m2": 13.4, "asymmetry": 0.0, "Vzz_axis": "along c", "isotope": "191Ir", "quadrupole_coupling_size_MHz": 263, "highest_NQR_line_MHz": 132}, "Ir2": {"Vzz_1e21_V_per_m2": -10.3, "asymmetry": 0.0, "Vzz_axis": "along c", "isotope": "191Ir", "quadrupole_coupling_size_MHz": 204, "highest_NQR_line_MHz": 102}, "Pd": {"Vzz_1e21_V_per_m2": 1.13, "asymmetry": 0.0, "isotope": "105Pd", "quadrupole_coupling_size_MHz": 18.0, "highest_NQR_line_MHz": 5.41}, "Al": {"Vzz_1e21_V_per_m2": -0.53, "asymmetry": 0.76, "isotope": "27Al", "quadrupole_coupling_size_MHz": 1.89, "highest_NQR_line_MHz": 0.52}}}, "structure": {"cell": {"a": 4.302, "c": 6.131}, "sites": [["Ti", "2g", 0, 0.5, 0.2419], ["Cr", "1a", 0, 0, 0], ["Ir", "1b", 0.5, 0.5, 0], ["Ir", "1d", 0, 0, 0.5], ["Pd", "1c", 0.5, 0.5, 0.5], ["Al", "2g", 0, 0.5, 0.7496]], "relaxed_in": "r²SCAN", "starting_structure": "a calculated one from the Open Quantum Materials Database"}, "ground_state": {"method": "r²SCAN", "program": "our DFT code", "energy_above_hull_meV_per_atom": 8, "magnetic_order": "ferromagnetic"}, "notes_on_the_results": {"notes": ["By Löwdin's projections in our DFT code, Ir1's d orbitals hold 8.03 electrons, and dxy + dx²−y² − (dxz + dyz)/2 − dz² is −0.08, with z along the axis of Vzz; Ir2's d orbitals hold 8.09 electrons, and dxy + dx²−y² − (dxz + dyz)/2 − dz² is +0.08, with z along the axis of Vzz. These counts move charge from anions to cations, so they compare only between sites with like neighbours, and to about 0.03 electron. A positive imbalance makes Vzz more positive, but uneven p orbitals, which aren't counted, often outweigh it.", "The gradient at Pd is what is left of large parts that cancel. In our repeats of gradients over 0.3 × 10²¹ V/m² that passed our other checks, our DFT code's and VASP's sizes differed by over a quarter at 3 of 36 sites of Pd.", "The gradient at Ir1 and Ir2 is less sure than the known error says.", "At Ti, Cr, Pd and Al, a coarser mesh of k-points may change the gradient by up to a quarter, or by 0.04 × 10²¹ V/m² where it is small."]}, "run_times": {"this_property": ["Our DFT code, r²SCAN single point with electric field gradients (8 atoms, 3,528 k-points, spin-polarised): 4.5 min on 4 vCPUs (Intel Xeon).", "Our DFT code, r²SCAN single point with electric field gradients on a coarser k-mesh as a check (8 atoms, 1,694 k-points, spin-polarised): 3.8 min on 4 vCPUs (Intel Xeon).", "Our DFT code, r²SCAN single point (8 atoms, 784 k-points, spin-polarised): 2.0 min on 4 vCPUs (AMD EPYC).", "Together these used 41 vCPU-minutes."]}}